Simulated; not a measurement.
{"formula": "CdSe", "space_group": "P6_3mc", "property": "point defect", "of": {"defect": "Hf on Cd's site"}, "method": {"name": "HSE06 supercell at one k-point, with the atoms relaxed from where r²SCAN+rVV10 left them after a search in PBEsol, and corrected for its size, with r²SCAN+rVV10's changes of energy in a larger supercell of 96 atoms", "program": "VASP 6.6.1, with our DFT code for the band gap and the permittivities, and pydefect 0.10.1 for the correction", "known_error": "Twelve levels of V to Ni in five semiconductors, none an oxide or halide, lay 0.2 eV too near the valence band on average and up to 0.75; those tests had no larger supercell, no relaxation in the hybrid and no 4d or 5d guest. This method failed a later check on impurities of many sorts, though it would have passed without the cases in Ge. It missed 11 of 52 measured levels, and we allowed at most a fifth. With each missed one put at a band edge, it was off by 17% of the gap on average, and a guess of mid-gap by 24%. That leaves out 54 more, which it hadn't settled or hadn't been run for. Of the 33 in hosts other than Ge it missed 2, and was off by 9%, against that guess's 24%."}, "notes": ["Charges from +2 to 0 were calculated, in a supercell of 48 atoms whose images lie 11.1 Å apart. There, at one mean-value k-point, away from Γ, VASP relaxed eleven defect structures with PBEsol, and then, with r²SCAN+rVV10, the best at each charge that the defect held. A relaxation stops, often at its first step in the second functional, once it is predicted to gain under 4 meV more in the first or 8 meV in the second, and that gain is counted. One that runs out of steps may have up to 50 meV left. The size correction (after Kumagai and Oba) uses a static permittivity of 9.4 to 9.9 by axis.", "Each charge's spin was chosen at a k-point that splits degenerate levels, and in PBEsol unless another came close there, so a higher one may be the true one. Only the nearest neighbours are listed, so longer bonds may be left out.", "A shallow level's depth isn't the hybrid's own, since the model takes its mass and permittivity from the study in r²SCAN.", "Spin–orbit coupling is left out, though it is strong in the 5d shell of Hf, so any level or spin that involves that shell is less sure."], "caution": "Some of these results are doubtful; see the notes after them.", "values": {"host_band_gap_eV": 1.58, "stable_charges": [2, 1, 0], "further_charges_may_be_stable": true, "transition_levels": [{"charges": "+2/+1", "above_valence_band_eV": 1.52, "below_conduction_band_eV": 0.07, "kind": "shallow donor"}, {"charges": "+1/0", "above_valence_band_eV": 1.57, "below_conduction_band_eV": 0.02, "kind": "shallow donor"}]}, "structure": {"cell": {"a": 4.317, "c": 7.042}, "sites": [["Cd", "2b", "1/3", "2/3", 0], ["Se", "2b", "1/3", "2/3", 0.3757]], "relaxed_in": "r²SCAN+rVV10", "starting_structure": "a measured one from the Crystallography Open Database"}, "ground_state": {"method": "r²SCAN+rVV10", "program": "our DFT code", "energy_above_hull_meV_per_atom": 0, "magnetic_order": "none"}, "notes_on_the_results": {"notes": ["VASP then relaxed the perfect cell and two of the defect's structures in HSE06, on the same lattice but without dispersion forces. The perfect cell's atoms hardly moved. The valence-band top is the perfect cell's highest level, moved by r²SCAN's step from its k-point to the true top, and the gap of 1.6 eV is HSE06's by our DFT code.", "With r²SCAN+rVV10, VASP also relaxed the states that are stable or nearly so in a larger supercell, of 96 atoms whose images lie 14.1 Å apart, and corrected them likewise. That changed their energies by +0.01 eV at +2. HSE06 wasn't run in that cell, and its energies at those charges are given the same changes.", "As the Fermi level rises through the gap, the defect's charge goes from +2 to +1, then 0. (+2/+1) is shallow: no deeper state of its electron was found, and a hydrogen-like model with a calculated band mass of 0.11 free-electron masses binds it by roughly 0.067 eV. (+1/0) is shallow: no deeper state of its electron was found, and a hydrogen-like model with a calculated band mass of 0.11 free-electron masses binds it by roughly 0.017 eV. No negative state was found to be stable in the gap.", "Counting from the valence-band top, the study from r²SCAN+rVV10's energies, in the same gap, has (+2/+1) shallow, about 0.067 eV from the conduction-band bottom by a hydrogen-like model; (+1/0) shallow, about 0.017 eV from the conduction-band bottom by a hydrogen-like model.", "At a charge of +2, it has 4 Se at 2.52 Å, where Cd had 4 Se at 2.64 Å.", "The defect's own relaxation in HSE06 gained 0.01 eV at +2 and 0.08 eV at +1.", "Where Hf has a partly filled d or f shell, its levels are less sure, since its starting structures and spins come from semilocal functionals, and a hybrid too can misplace such a shell. No run was made at a negative charge, since the search stops where PBEsol shows no level of the defect's own for more electrons, so such a state isn't ruled out.", "The functionals r²SCAN+rVV10, HSE06 and DD-RSH-CAM agree that this defect can turn positive (a donor level), and that it is stable at a charge of +2, +1 and 0. A level counts here however deep it is, and needn't dope the crystal. Further charges may be stable in each. Of the levels that can be compared, (+2/+1) differs most: r²SCAN+rVV10, HSE06 and DD-RSH-CAM make it shallow by the same hydrogen-like model, and differ by 1% of the gap. These results aren't independent: each hybrid starts from r²SCAN+rVV10's structures and spins and tries no other charge, and r²SCAN+rVV10 takes HSE06's band edges.", "Across a series of dopants on Cd's site in this crystal, r²SCAN+rVV10, HSE06 and DD-RSH-CAM agree on the trend of the levels that all three give as values. Among 6 dopants, 11 pairs of those levels have the same charges and lie at least 5% of the gap apart in some functional, and all three put 11 of these pairs in the same order. That leaves out any level that one of them doesn't settle, on which they may agree less. On whether a dopant can turn positive, negative, both or neither anywhere in the gap, they agree for 6 of the 6 whose stable charges all three give.", "The remaining notes are on the crystal's structure and ground state.", "At its size, the gap in r²SCAN+rVV10 is typically 20 to 40% too narrow, by our tests, and can be under half the real one."]}, "run_times": {"this_property": ["Our DFT code, r²SCAN single point, 2 runs (4 atoms): 6 s (108 k-points) and 7 s (486 k-points) on 4 vCPUs (AMD EPYC).", "Our DFT code, r²SCAN single point with band energies, 3 runs (4 atoms): from 5 s (108 k-points, bands at 3 k-points) to 8 s (108 k-points, bands at 64 k-points) on 4 vCPUs (AMD EPYC), summing to 20 s.", "Our DFT code, HSE06 single point (4 atoms, 196 k-points): 13 s on 16 vCPUs (AMD EPYC).", "Our DFT code, r²SCAN DFPT Γ-point phonons, permittivity and Born charges with their ground state (4 atoms, 245 k-points, 700-point k-mesh for the density and further k-points of its own for the field's response): 83 s on 4 vCPUs (AMD EPYC).", "pydefect, finite-size charge corrections, 10 runs: 1 to 3 s each on 4 vCPUs, summing to 22 s.", "Its runs, timed or not, include those on the perfect crystal, and the semilocal search for the defect's structures."]}}